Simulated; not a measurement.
{"material": "amorphous SiO₂/largely crystalline HfO₂ with an oxide layer of 50% Li and 50% Sr", "family": "dipole layers between amorphous silica and largely crystalline hafnia", "design": {"dopant": "Sr", "codopant": "Li", "share": 50}, "added_cations_1e14_per_cm2": {"Li": 3.63, "Sr": 3.63}, "method": "Learned potentials made this structure. NEP89 quenched the two films, and PET-MAD relaxed them, and then, with every mass set to 25 u, melted the middle of the stack at 5000 K, held it at 3200 K for 4.5 ps, cooled it to 1400 K in 9 ps and then to 100 K, and relaxed it. r²SCAN at 500 eV (PAW, Γ point, dipole correction) then relaxed it for up to 12 steps, towards 0.12 eV/Å. Atoms tagged 0 stayed where the potentials put them, and those tagged 2 moved as one body. The undoped stacks' and crystalline oxides' values were calculated beforehand in the DFT code, with the same PAW files. A threshold shift is the vacuum step of a blank, which is the same stack with a layer of HfO₂, less this stack's.", "check_against_measurements": "This method missed its check: for six elements, differences between mean shifts were 0.32 V off, where 0.25 was allowed and predicting no change gives 0.44. That supports a large change's direction, and not its size. The other quantities are unchecked. No measured shift was compared for Li. Measured with Sr alone, in other stacks: the most negative of five caps of unknown dose (Kirsch et al., Applied Physics Letters, 2008), whose shifts were 0.25 to 0.6 V in size (Sivasubramani et al., VLSI Symposium 2007).", "limits": "There is no silicon channel, gate metal or fixed charge, and the layer was put at the interface by hand. The potentials have no explicit long-range electrostatics. PET-MAD's energies favour large dipoles more than r²SCAN's do, so it probably exaggerates differences between layers. The slab's free faces can set its gap. The melt's height is fixed by an assumed volume for each oxide, which the added thickness mostly repeats.", "note": "This is one small glass. Its step scatters from glass to glass by 0.6 to 1.2 V, depending on the layer, so only the mean of many is a prediction. A state's shares are as the DFT code divides it among the atoms, and another division would give other shares.", "zero_of_the_shifts": "The blank only adds HfO₂ to HfO₂, which should shift nothing, yet its vacuum step lies 0.26 ± 0.05 V from that of the stack with no layer, for an unknown cause. So the zero of these shifts is unsure by about that much, and those from the blank were mostly more negative than the measured ones.", "threshold_shift_of_all_cells_V": {"mean": -0.884, "standard_error": 0.082, "cells": 128, "mean_from_the_stack_with_no_layer": -0.619}, "r2SCAN": {"vacuum_step_hafnia_less_silica_eV": 0.02, "slab_gap_eV": 3.975, "highest_filled_state_shares": {"O": 0.95, "Si": 0.0, "Hf": 0.05, "Sr": 0.0, "Li": 0.0}, "lowest_empty_state_shares": {"O": 0.63, "Si": 0.23, "Hf": 0.01, "Sr": 0.07, "Li": 0.06}, "threshold_shift_V": -0.754, "largest_force_left_eV_per_angstrom": 0.084, "dopants": {"Li": {"effective_coordination_number": 2.56, "oxygen_bond_angstrom": 1.883, "share_of_its_oxygens_on_Si": 0.78, "share_of_its_oxygens_on_Hf": 0.33}, "Sr": {"effective_coordination_number": 4.47, "oxygen_bond_angstrom": 2.54, "share_of_its_oxygens_on_Si": 0.53, "share_of_its_oxygens_on_Hf": 0.73}}, "Si_O_Si_bridges": 45, "oxygens_on_one_Si": 8, "O_O_bonds": 0}, "structure_from_the_learned_potentials": {"cell_angstrom": [10.5, 10.5, 28.0], "elements": "O O Si O O O O O O O Si O O O Si Si O O Si Si O O Si Si O O Si O Si Si O Si Si Si Si Si O Si Si O Si O Si O O O O O Si O O O O O O Si O O O O O O O Si O O Si O O O O O O Hf Hf Hf O O O Hf O O O O O Hf O O O Hf Hf Hf O O O Hf O O O O O Hf O O O O O O O Hf O O O O Hf O Hf O O Hf Hf O O O Hf O O O O O Hf O Hf Hf Hf Hf O Hf O O O Hf O Hf Sr O Sr Li Li O Sr Li O O O Li O Sr", "tags": "10100010110100101111011010000011100011111111101011110000100000100001011122112221211122111112122221211212212122121111121221112222222111121112222111111111111111", "positions_angstrom": [[8.464, 8.853, 9.922], [10.096, 2.97, 6.02], [0.935, 9.6, 11.143], [10.276, 7.886, 8.144], [8.275, 9.634, 7.5], [0.673, 5.413, 7.262], [8.377, 4.69, 10.395], [6.567, 9.819, 5.355], [1.038, 6.458, 9.712], [8.63, 0.064, 11.885], [7.968, 6.648, 6.369], [6.745, 8.966, 11.754], [10.433, 0.871, 7.565], [6.603, 4.826, 8.361], [6.474, 7.33, 12.098], [10.237, 1.318, 6.01], [1.029, 2.244, 14.807], [9.367, 2.202, 10.658], [5.177, 2.719, 11.714], [1.757, 5.224, 10.418], [8.426, 7.992, 5.514], [3.614, 2.604, 11.118], [2.483, 2.131, 15.494], [3.906, 7.888, 7.919], [2.78, 6.128, 11.388], [9.047, 0.356, 5.386], [1.273, 0.52, 8.396], [5.052, 3.951, 6.54], [8.095, 9.594, 5.887], [8.754, 8.41, 8.452], [9.144, 3.518, 15.405], [3.395, 7.699, 11.061], [3.122, 2.766, 9.593], [2.573, 0.771, 5.856], [4.541, 2.48, 6.991], [5.128, 10.182, 6.021], [2.325, 8.85, 11.545], [9.748, 1.248, 11.965], [8.526, 8.857, 11.558], [6.221, 6.855, 13.658], [6.794, 4.9, 10.021], [4.614, 7.825, 12.09], [9.872, 2.148, 14.871], [2.68, 4.331, 9.443], [5.186, 3.493, 13.114], [2.347, 10.496, 7.292], [5.763, 1.231, 11.728], [4.578, 6.407, 7.771], [9.622, 3.723, 10.068], [0.497, 4.259, 10.838], [6.289, 6.228, 10.83], [6.033, 3.588, 10.595], [7.896, 7.128, 7.938], [5.435, 1.147, 6.702], [3.135, 2.264, 6.194], [9.962, 4.317, 6.983], [8.248, 7.349, 12.238], [4.354, 2.448, 8.597], [2.32, 7.533, 7.681], [6.473, 6.124, 6.012], [8.878, 5.3, 6.259], [1.109, 0.936, 5.175], [3.919, 8.168, 9.561], [0.96, 6.769, 8.156], [9.624, 3.639, 8.429], [4.681, 8.892, 6.906], [5.628, 5.337, 7.163], [1.862, 1.831, 9.172], [3.78, 10.468, 5.096], [10.249, 8.686, 11.726], [9.526, 2.169, 13.247], [0.977, 9.92, 9.546], [5.835, 5.593, 20.893], [7.09, 2.091, 22.474], [8.747, 3.816, 17.571], [6.139, 2.062, 18.789], [8.558, 5.595, 21.079], [5.836, 2.091, 20.892], [5.798, 0.342, 22.849], [3.406, 7.31, 17.343], [5.796, 7.348, 22.849], [2.222, 2.105, 17.15], [3.288, 0.723, 15.33], [7.24, 7.333, 18.884], [0.543, 3.843, 22.841], [9.674, 7.343, 21.367], [4.705, 0.311, 19.204], [9.955, 7.334, 19.148], [4.705, 3.867, 19.235], [3.48, 0.28, 17.538], [8.742, 0.342, 17.473], [7.092, 9.09, 22.474], [7.53, 9.097, 17.064], [3.31, 2.094, 21.088], [5.838, 9.088, 20.891], [9.672, 3.843, 21.366], [0.544, 0.342, 22.841], [4.788, 9.174, 17.133], [8.56, 9.092, 21.08], [10.012, 2.102, 17.414], [10.06, 5.474, 17.287], [4.422, 7.346, 21.379], [3.433, 7.392, 15.323], [8.239, 7.341, 22.897], [2.984, 3.843, 22.901], [9.338, 7.242, 15.394], [5.796, 3.845, 22.849], [1.991, 3.816, 19.017], [8.237, 3.843, 22.893], [1.835, 9.092, 22.474], [9.954, 3.844, 19.269], [0.542, 7.343, 22.841], [1.984, 7.363, 18.925], [9.397, 0.67, 15.394], [6.139, 5.603, 18.706], [4.779, 2.109, 17.286], [0.855, 2.088, 18.846], [0.586, 5.587, 20.885], [7.226, 3.817, 18.984], [1.836, 5.591, 22.473], [7.091, 5.593, 22.474], [4.711, 7.34, 19.091], [7.241, 0.317, 18.938], [7.554, 5.521, 17.121], [9.673, 0.344, 21.368], [3.308, 9.096, 21.088], [2.984, 0.344, 22.903], [3.308, 5.595, 21.087], [0.583, 2.091, 20.886], [8.239, 0.342, 22.896], [4.424, 0.344, 21.38], [9.944, 0.32, 19.228], [8.75, 7.319, 17.352], [0.872, 9.083, 18.788], [6.144, 9.053, 18.694], [4.424, 3.846, 21.377], [7.471, 2.084, 17.122], [3.476, 3.926, 17.594], [2.277, 5.563, 17.222], [0.585, 9.088, 20.886], [8.556, 2.092, 21.08], [1.837, 2.093, 22.473], [2.982, 7.343, 22.902], [0.877, 5.607, 18.784], [6.05, 2.87, 15.26], [10.048, 9.144, 17.269], [5.077, 8.876, 14.678], [7.37, 1.17, 10.865], [5.321, 10.011, 11.35], [0.734, 0.563, 11.887], [0.504, 9.041, 15.111], [8.111, 6.952, 14.075], [2.215, 9.136, 17.132], [2.008, 0.358, 18.977], [4.811, 5.48, 17.147], [9.935, 5.406, 15.439], [3.38, 3.492, 15.387], [4.016, 5.557, 13.86]]}, "structure_after_r2SCAN": {"cell_angstrom": [10.5, 10.5, 28.0], "elements": "O O Si O O O O O O O Si O O O Si Si O O Si Si O O Si Si O O Si O Si Si O Si Si Si Si Si O Si Si O Si O Si O O O O O Si O O O O O O Si O O O O O O O Si O O Si O O O O O O Hf Hf Hf O O O Hf O O O O O Hf O O O Hf Hf Hf O O O Hf O O O O O Hf O O O O O O O Hf O O O O Hf O Hf O O Hf Hf O O O Hf O O O O O Hf O Hf Hf Hf Hf O Hf O O O Hf O Hf Sr O Sr Li Li O Sr Li O O O Li O Sr", "tags": "10100010110100101111011010000011100011111111101011110000100000100001011122112221211122111112122221211212212122121111121221112222222111121112222111111111111111", "positions_angstrom": [[8.438, 8.886, 9.909], [10.096, 2.97, 6.02], [0.99, 9.546, 11.087], [10.276, 7.886, 8.144], [8.275, 9.634, 7.5], [0.673, 5.413, 7.262], [8.376, 4.613, 10.412], [6.567, 9.819, 5.355], [1.058, 6.434, 9.702], [8.708, 0.009, 11.85], [7.968, 6.648, 6.369], [6.85, 8.896, 11.881], [10.433, 0.871, 7.565], [6.603, 4.826, 8.361], [6.607, 7.224, 12.047], [10.237, 1.318, 6.01], [1.261, 1.945, 14.602], [9.433, 2.135, 10.594], [5.28, 2.564, 11.588], [1.772, 5.201, 10.418], [8.426, 7.992, 5.514], [3.653, 2.548, 11.134], [2.744, 1.835, 15.231], [3.906, 7.888, 7.919], [2.822, 6.096, 11.364], [9.047, 0.356, 5.386], [1.273, 0.52, 8.396], [5.052, 3.951, 6.54], [8.095, 9.594, 5.887], [8.754, 8.41, 8.452], [9.356, 3.307, 15.253], [3.451, 7.657, 11.051], [3.14, 2.734, 9.62], [2.573, 0.771, 5.856], [4.541, 2.48, 6.991], [5.128, 10.182, 6.021], [2.362, 8.788, 11.52], [9.832, 1.186, 11.906], [8.6, 8.806, 11.549], [6.347, 6.643, 13.545], [6.811, 4.861, 9.997], [4.697, 7.806, 12.029], [10.113, 1.907, 14.798], [2.686, 4.294, 9.454], [5.465, 3.206, 13.036], [2.347, 10.496, 7.292], [5.841, 1.093, 11.324], [4.578, 6.407, 7.771], [9.641, 3.682, 10.07], [0.504, 4.246, 10.84], [6.331, 6.233, 10.73], [5.981, 3.598, 10.518], [7.896, 7.128, 7.938], [5.435, 1.147, 6.702], [3.135, 2.264, 6.194], [9.962, 4.317, 6.983], [8.358, 7.232, 12.094], [4.354, 2.448, 8.597], [2.32, 7.533, 7.681], [6.473, 6.124, 6.012], [8.878, 5.3, 6.259], [1.109, 0.936, 5.175], [3.95, 8.168, 9.548], [0.96, 6.769, 8.156], [9.624, 3.639, 8.429], [4.681, 8.892, 6.906], [5.628, 5.337, 7.163], [1.869, 1.81, 9.188], [3.78, 10.468, 5.096], [10.31, 8.624, 11.665], [9.679, 2.096, 13.182], [1.007, 9.862, 9.491], [6.162, 5.306, 20.614], [7.417, 1.804, 22.195], [9.059, 3.554, 17.368], [6.442, 1.779, 18.517], [8.885, 5.308, 20.8], [6.163, 1.805, 20.613], [6.125, 0.056, 22.57], [3.689, 7.067, 17.084], [6.123, 7.061, 22.569], [2.537, 1.792, 16.893], [3.517, 0.411, 15.043], [7.549, 7.035, 18.603], [0.87, 3.557, 22.561], [10.001, 7.057, 21.088], [5.022, 0.038, 18.928], [10.276, 7.067, 18.887], [5.009, 3.597, 18.941], [3.781, 0.018, 17.3], [9.027, 0.042, 17.208], [7.419, 8.803, 22.195], [7.845, 8.817, 16.819], [3.637, 1.807, 20.809], [6.165, 8.802, 20.612], [10.0, 3.557, 21.087], [0.871, 0.056, 22.562], [5.086, 8.902, 16.865], [8.887, 8.806, 20.801], [10.368, 1.841, 17.033], [10.363, 5.215, 17.05], [4.749, 7.059, 21.099], [3.569, 7.211, 15.064], [8.566, 7.055, 22.618], [3.312, 3.557, 22.621], [9.623, 6.959, 15.141], [6.124, 3.559, 22.57], [2.301, 3.53, 18.723], [8.564, 3.557, 22.614], [2.162, 8.806, 22.195], [10.289, 3.527, 18.999], [0.87, 7.056, 22.562], [2.299, 7.098, 18.658], [9.594, 0.387, 15.143], [6.426, 5.314, 18.412], [5.103, 1.841, 16.986], [1.157, 1.807, 18.553], [0.913, 5.301, 20.605], [7.527, 3.552, 18.744], [2.163, 5.304, 22.194], [7.418, 5.307, 22.195], [5.025, 7.034, 18.794], [7.543, 0.025, 18.681], [7.843, 5.215, 16.831], [10.0, 0.058, 21.089], [3.635, 8.809, 20.809], [3.311, 0.057, 22.624], [3.635, 5.308, 20.808], [0.91, 1.805, 20.607], [8.566, 0.055, 22.616], [4.751, 0.058, 21.1], [10.258, 0.071, 18.925], [9.063, 7.045, 17.111], [1.178, 8.819, 18.522], [6.456, 8.767, 18.421], [4.751, 3.559, 21.098], [7.805, 1.812, 16.916], [3.771, 3.639, 17.305], [2.598, 5.304, 16.958], [0.912, 8.802, 20.607], [8.883, 1.806, 20.801], [2.164, 1.806, 22.193], [3.309, 7.057, 22.622], [1.209, 5.334, 18.515], [6.545, 2.98, 15.129], [10.36, 8.853, 16.995], [5.145, 8.829, 14.402], [7.516, 0.967, 10.638], [5.43, 9.838, 11.19], [0.818, 0.507, 11.801], [0.834, 8.71, 14.853], [8.271, 6.716, 13.931], [2.522, 8.882, 16.898], [2.325, 0.091, 18.74], [5.134, 5.156, 16.79], [10.14, 5.133, 15.201], [3.58, 3.225, 15.133], [4.204, 5.31, 13.768]]}, "run_times": ["melt and quench of 2 cells with the learned potential PET-MAD, 64 runs (158 atoms): 2,682 to 5,552 s each on 4 vCPUs (AMD EPYC, Intel Xeon).", "r²SCAN relaxation, 128 runs (158 atoms): 75 to 1,528 s each on 16 vCPUs (AMD EPYC, Intel Xeon).", "HSE06 single point, 4 runs (158 atoms): 374 to 922 s each on 16 vCPUs (AMD EPYC, Intel Xeon)."]}